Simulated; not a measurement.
{"formula": "La6CoIr2Au", "space_group": "R3", "property": "plasma frequency and Fermi velocity", "method": {"name": "r²SCAN", "program": "The DFT code and BoltzTraP2 26.3.1", "known_error": "In our tests on 28 metals, its plasma frequencies missed the measured ones by 13% in the median and were mostly too high, most of all in the magnets Fe and FeSn, at 1.7 and 2.6 times the measured."}, "notes": ["BoltzTraP2 interpolated the bands from 980 irreducible k-points. The sums over the Fermi surface are at 300 K, without spin–orbit coupling. The plasma frequency is Drude's, unscreened. All electrons are taken to have one mean free path λ, which isn't calculated. Correlations that make electrons heavier are left out.", "The remaining notes are on the crystal's structure and ground state.", "r²SCAN puts the magnetic metals Cr, Fe and Co too low in energy beside many of their compounds, so one that has been made can seem unstable, most of all where that element is among its competing phases."], "values": {"plasma_frequency_eV": 1.98, "rms_fermi_velocity_1e5_m_per_s": 2.55, "resistivity_times_mean_free_path_1e-16_ohm_m2": 34.8, "lowest_plasma_frequency_eV": 1.95, "highest_plasma_frequency_eV": 2.0, "resistivity_times_mean_free_path_along_best_axis_1e-16_ohm_m2": 34.1, "resistivity_times_mean_free_path_along_worst_axis_1e-16_ohm_m2": 36.3}, "structure": {"cell": {"a": 7.243, "c": 20.098}, "sites": [["La", "9b", 0.0037, 0.3483, 0], ["La", "9b", 0.0304, 0.6893, 0.1595], ["Co", "3a", 0, 0, 0.4141], ["Ir", "3a", 0, 0, 0.0745], ["Ir", "3a", 0, 0, 0.5837], ["Au", "3a", 0, 0, 0.9103]], "relaxed_in": "r²SCAN", "starting_structure": "a calculated one from the Alexandria database"}, "ground_state": {"method": "r²SCAN", "program": "dft", "energy_above_hull_meV_per_atom": 110, "magnetic_order": "none"}, "notes_on_the_results": {"notes": ["The plasma frequency is 2.00 eV in the ab plane and 1.95 along c, with a root mean square of 1.98. On their own k-mesh, these sums have 0.71 states per eV and atom at the Fermi level.", "The resistivity times λ is 34.1 × 10⁻¹⁶ Ω m² in the ab plane and 36.3 along c, with a harmonic mean of 34.8."]}, "run_times": {"this_property": ["r²SCAN single point with band energies, 7 runs (10 atoms, 196 k-points): from 19 s (bands at 56 k-points) to 1.8 min (bands at 320 k-points) on 16 vCPUs, summing to 7.2 min.", "BoltzTraP2, band interpolation and Boltzmann transport, 4 runs (10 atoms, 7 bands): from 3 s (56 irreducible k-points) to 5 s (980 irreducible k-points) on 4 vCPUs (AMD EPYC), summing to 15 s.", "Together these used 1.9 vCPU-hours."]}}